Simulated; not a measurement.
{"material": "Nb(110) on HfN(001) (rock salt structure)", "family": "metal films on conducting carbides and nitrides", "design": {"metal": "Nb(110)", "substrate": "HfN(001)"}, "interface": "Nb(110) on HfN(001) (rock salt structure)", "metal_structure": "bcc", "model": "A clean film on a clean face, at 0 K. It is strained to a common cell with at least six of its atoms to a layer, and never to a smaller one or a multiple of that, even where the two lattices match, so it usually meets the face at many different sites. The work of adhesion is the work to part them, or twice the metal's surface energy if that is less. The contact angle follows from it by the Young–Dupré equation.", "method": "r²SCAN+rVV10 with PAW at 450 eV, in the DFT code. The learned potential PET-MAD searched for the face's reconstruction and the film's placing, and DFT relaxed the lowest that it found, with the ceramic's lower half held and the film's outer layers rigid. There is no dipole correction. Each material's crystal and surface energy, and an insulator's band edges, were calculated once beforehand, and aren't among this design's timed runs.", "check_against_measurements": {"summary": "The work of adhesion was compared with published wetting, mostly read at second hand (Samsonov 1980, Xiao 1996, Nicholas 1998, Frage 2002, and others). Nearly all is of liquid drops, whose works were divided by 0.78, the median ratio of the liquids' measured tensions to the calculated surface energies. Only six pairs on these crystals were scored, too few for a verdict. Changes between Ag, Cu, Co and Ni on TiN were 0.89 J/m² off, against 1.68 for predicting none. The one change of substrate was 2.7 J/m² off, against a single doubtful angle for Co on ZrN, so the least change is supported only for a change of metal. On TiN and TiC, Ag, Cu, Co and Sn came out 0.5 to 1.2 J/m² too high. Pairs that reacted in the laboratory or were disputed were left out, though some are allowed here, such as Co on TiC. The angle was not scored, and the height is unchecked. Those six are all on the rock salt structure. Two that were found later, Cu on Mo₂C and Ag on Ti₂SnC, were missed by 0.1 and 0.2 J/m². The second was calculated to wet fully, so its value is just twice silver's surface energy. The other structures are unchecked, as are films of Sb, Bi and compounds.", "properties": {"work of adhesion": {"bar": "missed, with an error in a change of 1.30 J/m² where at most 0.45 was allowed, on 4 independent changes where 8 were needed", "least_change_taken_as_resolved": "1.5 J/m²"}}}, "caution": "Some of these results are doubtful; see the notes after them.", "work_of_adhesion_J_per_m2": 3.18, "work_to_part_J_per_m2": 3.18, "work_to_part_before_sides_relax_J_per_m2": 5.14, "work_to_part_by_PET_MAD_J_per_m2": 2.21, "given_back_as_sides_relax_J_per_m2": {"film": 1.48, "ceramic": 0.48}, "contact_angle_degrees": 74, "metal_surface_energy_J_per_m2": 2.48, "ceramic_surface_energy_mean_of_both_faces_J_per_m2": 2.04, "first_layer_above_highest_ceramic_atom_angstrom": 2.23, "first_layer_to_nearest_ceramic_atom": {"Nb–N": {"least_angstrom": 2.26, "mean_angstrom": 2.71, "film_atoms": 12, "film_atoms_near_the_least": 8, "near_means_within_angstrom": 0.35}, "Nb–Hf": {"least_angstrom": 2.86, "mean_angstrom": 2.93, "film_atoms": 12, "film_atoms_near_the_least": 12, "near_means_within_angstrom": 0.35}}, "in_the_top_angstrom_of_a_cell_of_the_bare_face": "1 N and 1 Hf", "area_angstrom2": 91.7, "film_principal_strains": [0.0047, -0.0092], "angle_as_laid_between_film_shortest_in_plane_bond_and_face_shortest_repeat_degrees": 21.8, "k_mesh": [4, 2, 1], "structure_relaxed_by_PET_MAD": {"cell_angstrom": [[3.193, 6.385, 0.0], [-12.77, 3.193, 0.0], [0.0, 0.0, 27.583]], "elements": ["N", "N", "N", "N", "N", "N", "N", "N", "N", "Hf", "Hf", "Hf", "Hf", "Hf", "Hf", "Hf", "Hf", "Hf", "N", "N", "N", "N", "N", "N", "N", "N", "N", "Hf", "Hf", "Hf", "Hf", "Hf", "Hf", "Hf", "Hf", "Hf", "N", "N", "N", "N", "N", "N", "N", "N", "N", "Hf", "Hf", "Hf", "Hf", "Hf", "Hf", "Hf", "Hf", "Hf", "N", "N", "N", "N", "N", "N", "N", "N", "N", "Hf", "Hf", "Hf", "Hf", "Hf", "Hf", "Hf", "Hf", "Hf", "Nb", "Nb", "Nb", "Nb", "Nb", "Nb", "Nb", "Nb", "Nb", "Nb", "Nb", "Nb", "Nb", "Nb", "Nb", "Nb", "Nb", "Nb", "Nb", "Nb", "Nb", "Nb", "Nb", "Nb", "Nb", "Nb", "Nb", "Nb", "Nb", "Nb", "Nb", "Nb", "Nb", "Nb", "Nb", "Nb", "Nb", "Nb", "Nb", "Nb", "Nb", "Nb", "Nb", "Nb", "Nb", "Nb", "Nb", "Nb"], "positions_angstrom": [[-7.982, 4.788, 5.5], [-7.982, 7.981, 5.5], [-4.789, 4.788, 5.5], [-4.789, 7.981, 5.5], [-1.596, 4.788, 5.5], [-4.789, 1.596, 5.5], [-11.174, 4.788, 5.5], [1.596, 4.788, 5.5], [-1.596, 1.596, 5.5], [-9.578, 3.192, 5.663], [-9.578, 6.385, 5.663], [-6.385, 3.192, 5.663], [-6.385, 6.385, 5.663], [-3.192, 3.192, 5.663], [-3.192, 6.385, 5.663], [-9.578, 9.578, 5.663], [0.0, 3.192, 5.663], [0.0, 6.385, 5.663], [-9.578, 3.193, 7.816], [-9.578, 6.385, 7.816], [-6.385, 3.193, 7.816], [-6.385, 6.385, 7.816], [-3.193, 3.193, 7.816], [-3.193, 6.385, 7.816], [0.0, 0.0, 7.816], [0.0, 3.193, 7.816], [0.0, 6.385, 7.816], [-7.982, 4.789, 7.816], [-7.982, 7.982, 7.816], [-4.789, 4.789, 7.816], [-4.789, 7.982, 7.816], [-1.596, 4.789, 7.816], [-4.789, 1.596, 7.816], [-11.174, 4.789, 7.816], [1.596, 4.789, 7.816], [-1.596, 1.596, 7.816], [-7.98, 4.787, 10.174], [-7.973, 7.981, 10.193], [-4.792, 4.792, 10.19], [-4.785, 7.985, 10.173], [-1.602, 4.79, 10.124], [-4.794, 1.597, 10.135], [-11.163, 4.791, 10.134], [1.608, 4.791, 10.126], [-1.593, 1.598, 10.103], [-9.576, 3.181, 10.083], [-9.562, 6.39, 10.073], [-6.388, 3.205, 10.083], [-6.386, 6.385, 10.08], [-3.217, 3.202, 10.056], [-3.208, 6.383, 10.071], [0.025, -0.007, 10.057], [0.001, 3.197, 10.039], [0.0, 6.384, 10.039], [-9.588, 3.197, 12.376], [-9.606, 6.399, 12.334], [-6.37, 3.186, 12.377], [-6.381, 6.385, 12.268], [-3.201, 3.194, 12.302], [-3.158, 6.372, 12.33], [3.21, 6.389, 12.307], [-0.017, 3.215, 12.254], [0.029, 6.37, 12.254], [-7.998, 4.799, 12.483], [-7.957, 7.955, 12.613], [-4.812, 4.819, 12.613], [-4.769, 7.971, 12.479], [-1.602, 4.776, 12.365], [-4.756, 1.595, 12.396], [-11.203, 4.793, 12.395], [1.61, 4.81, 12.369], [-1.593, 1.599, 12.336], [0.189, 6.277, 14.531], [3.008, 9.713, 14.531], [0.161, 9.146, 14.566], [-2.577, 6.463, 14.639], [-1.259, 11.145, 15.464], [-3.212, 9.306, 14.734], [-5.364, 7.382, 15.264], [-4.224, 11.752, 15.274], [-6.36, 9.835, 14.734], [-8.324, 8.004, 15.461], [-6.993, 12.681, 14.635], [3.052, 6.844, 14.583], [2.526, 5.364, 17.344], [3.732, 9.828, 17.327], [1.595, 7.962, 17.17], [-0.545, 6.081, 17.326], [0.658, 10.566, 17.351], [-1.498, 8.702, 17.278], [-3.643, 6.969, 17.44], [-2.694, 11.386, 17.562], [-4.788, 9.563, 17.386], [-6.885, 7.737, 17.561], [-5.932, 12.161, 17.437], [-8.071, 10.417, 17.292], [1.063, 5.702, 19.753], [2.127, 10.225, 19.753], [-0.001, 8.362, 19.753], [-2.13, 6.5, 19.753], [-1.066, 11.023, 19.753], [-3.194, 9.161, 19.753], [-5.322, 7.298, 19.753], [-4.258, 11.821, 19.753], [-6.386, 9.959, 19.753], [-8.515, 8.097, 19.753], [-7.451, 12.619, 19.753], [3.191, 7.564, 19.753], [2.659, 5.303, 22.083], [3.723, 9.826, 22.083], [1.595, 7.964, 22.083], [-0.533, 6.101, 22.083], [0.531, 10.624, 22.083], [-1.598, 8.762, 22.083], [-3.726, 6.899, 22.083], [-2.662, 11.422, 22.083], [-4.79, 9.56, 22.083], [-6.919, 7.697, 22.083], [-5.854, 12.22, 22.083], [-7.983, 10.358, 22.083]]}, "structure_relaxed_by_DFT": {"cell_angstrom": [[3.193, 6.385, 0.0], [-12.77, 3.193, 0.0], [0.0, 0.0, 27.583]], "elements": ["N", "N", "N", "N", "N", "N", "N", "N", "N", "Hf", "Hf", "Hf", "Hf", "Hf", "Hf", "Hf", "Hf", "Hf", "N", "N", "N", "N", "N", "N", "N", "N", "N", "Hf", "Hf", "Hf", "Hf", "Hf", "Hf", "Hf", "Hf", "Hf", "N", "N", "N", "N", "N", "N", "N", "N", "N", "Hf", "Hf", "Hf", "Hf", "Hf", "Hf", "Hf", "Hf", "Hf", "N", "N", "N", "N", "N", "N", "N", "N", "N", "Hf", "Hf", "Hf", "Hf", "Hf", "Hf", "Hf", "Hf", "Hf", "Nb", "Nb", "Nb", "Nb", "Nb", "Nb", "Nb", "Nb", "Nb", "Nb", "Nb", "Nb", "Nb", "Nb", "Nb", "Nb", "Nb", "Nb", "Nb", "Nb", "Nb", "Nb", "Nb", "Nb", "Nb", "Nb", "Nb", "Nb", "Nb", "Nb", "Nb", "Nb", "Nb", "Nb", "Nb", "Nb", "Nb", "Nb", "Nb", "Nb", "Nb", "Nb", "Nb", "Nb", "Nb", "Nb", "Nb", "Nb"], "positions_angstrom": [[-7.982, 4.788, 5.5], [-7.982, 7.981, 5.5], [-4.789, 4.788, 5.5], [-4.789, 7.981, 5.5], [-1.596, 4.788, 5.5], [-4.789, 1.596, 5.5], [-11.174, 4.788, 5.5], [1.596, 4.788, 5.5], [-1.596, 1.596, 5.5], [-9.578, 3.192, 5.663], [-9.578, 6.385, 5.663], [-6.385, 3.192, 5.663], [-6.385, 6.385, 5.663], [-3.192, 3.192, 5.663], [-3.192, 6.385, 5.663], [-9.578, 9.578, 5.663], [0.0, 3.192, 5.663], [0.0, 6.385, 5.663], [-9.578, 3.193, 7.816], [-9.578, 6.385, 7.816], [-6.385, 3.193, 7.816], [-6.385, 6.385, 7.816], [-3.193, 3.193, 7.816], [-3.193, 6.385, 7.816], [0.0, 0.0, 7.816], [0.0, 3.193, 7.816], [0.0, 6.385, 7.816], [-7.982, 4.789, 7.816], [-7.982, 7.982, 7.816], [-4.789, 4.789, 7.816], [-4.789, 7.982, 7.816], [-1.596, 4.789, 7.816], [-4.789, 1.596, 7.816], [-11.174, 4.789, 7.816], [1.596, 4.789, 7.816], [-1.596, 1.596, 7.816], [-7.98, 4.785, 10.145], [-7.97, 7.979, 10.176], [-4.8, 4.792, 10.176], [-4.79, 7.986, 10.144], [-1.603, 4.789, 10.098], [-4.8, 1.594, 10.111], [-11.163, 4.792, 10.111], [1.604, 4.79, 10.101], [-1.596, 1.597, 10.089], [-9.581, 3.185, 10.096], [-9.564, 6.391, 10.088], [-6.382, 3.2, 10.096], [-6.385, 6.385, 10.081], [-3.217, 3.202, 10.075], [-3.206, 6.38, 10.088], [0.025, -0.009, 10.076], [0.004, 3.191, 10.059], [-0.002, 6.388, 10.059], [-9.582, 3.211, 12.322], [-9.612, 6.412, 12.295], [-6.382, 3.173, 12.322], [-6.386, 6.385, 12.265], [-3.201, 3.189, 12.25], [-3.158, 6.358, 12.295], [3.202, 6.391, 12.253], [-0.016, 3.217, 12.221], [0.019, 6.364, 12.22], [-7.991, 4.794, 12.439], [-7.95, 7.954, 12.584], [-4.82, 4.816, 12.584], [-4.779, 7.974, 12.439], [-1.604, 4.764, 12.351], [-4.762, 1.591, 12.395], [-11.201, 4.796, 12.395], [1.607, 4.817, 12.356], [-1.595, 1.598, 12.337], [0.152, 6.292, 14.473], [3.035, 9.688, 14.475], [0.147, 9.219, 14.492], [-2.642, 6.362, 14.574], [-1.32, 11.06, 15.505], [-3.219, 9.29, 14.667], [-5.356, 7.34, 15.17], [-4.23, 11.807, 15.172], [-6.36, 9.857, 14.666], [-8.266, 8.089, 15.504], [-6.934, 12.778, 14.574], [3.05, 6.759, 14.504], [2.498, 5.365, 17.271], [3.732, 9.856, 17.257], [1.591, 7.967, 17.128], [-0.546, 6.063, 17.254], [0.686, 10.571, 17.274], [-1.472, 8.662, 17.207], [-3.664, 6.93, 17.358], [-2.73, 11.395, 17.503], [-4.79, 9.566, 17.316], [-6.854, 7.735, 17.502], [-5.917, 12.203, 17.357], [-8.104, 10.464, 17.218], [1.062, 5.705, 19.644], [2.126, 10.228, 19.644], [-0.002, 8.366, 19.644], [-2.131, 6.503, 19.644], [-1.066, 11.026, 19.644], [-3.195, 9.164, 19.644], [-5.323, 7.302, 19.644], [-4.259, 11.824, 19.644], [-6.388, 9.962, 19.644], [-8.516, 8.1, 19.644], [-7.452, 12.623, 19.644], [3.19, 7.568, 19.644], [2.658, 5.306, 21.974], [3.722, 9.829, 21.974], [1.594, 7.967, 21.974], [-0.534, 6.104, 21.974], [0.53, 10.627, 21.974], [-1.599, 8.765, 21.974], [-3.727, 6.902, 21.974], [-2.663, 11.425, 21.974], [-4.791, 9.563, 21.974], [-6.92, 7.701, 21.974], [-5.855, 12.224, 21.974], [-7.984, 10.361, 21.974]]}, "notes_on_the_results": {"warnings": ["The first layer's atoms have moved sideways against one another by 0.6 Å in rms, so that layer has turned or rearranged under the rest of the film, and the results are for that structure. In PET-MAD this placing takes 2.21 J/m² to part, against a median of 2.21 for all 16."]}, "run_times": ["search of a film's placings with PET-MAD (120 atoms): 111 s on 16 vCPUs (AMD EPYC).", "r²SCAN+rVV10 relaxation of a slab, 5 runs (48 to 120 atoms): 38 to 870 s each on 16 vCPUs (AMD EPYC, Intel Xeon)."]}